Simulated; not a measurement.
{"formula": "La2Ru", "space_group": "C2/m", "property": "Mössbauer parameters", "of": {"nucleus": "99Ru"}, "method": {"name": "r²SCAN+rVV10", "program": "dft", "known_error": "In our tests its isomer shifts missed 11 measured ones by 0.06 mm/s on average, of a range of 1.9."}, "notes": ["The parameters are for atoms at rest. Velocities are for the γ ray of 89.4 keV. The coupling is eQVzz, for the excited level's tabulated quadrupole moment Q of +231 mb (Stone, IAEA, INDC(NDS)-0833, 2021).", "The isomer shift is against Ru metal, from the density at the nucleus by a straight line that is fitted to the measured shifts of 11 sites. Four of those are complex ions, which we calculated in salts of our own choice. We haven't compared this nucleus's calculated couplings with measured ones."], "caution": "The crystal's structure or ground state is in some doubt; see the notes after the results.", "values": {"sites": {"Ru": {"isomer_shift_mm_per_s": 0.16, "quadrupole_coupling_mm_per_s": -0.77, "Vzz_1e21_V_per_m2": -9.95, "asymmetry": 0.58, "Vzz_axis": "at 77° to its shortest bond (to La)"}}}, "structure": {"cell": {"a": 13.826, "b": 4.19, "c": 6.403, "beta": 103.18}, "sites": [["La", "4i", 0.1089, 0, 0.3232], ["La", "4i", 0.3503, 0, 0.1726], ["Ru", "4i", 0.2656, 0, 0.6837]], "relaxed_in": "r²SCAN+rVV10", "starting_structure": "a calculated one from the Alexandria database"}, "ground_state": {"method": "r²SCAN+rVV10", "program": "dft", "energy_above_hull_meV_per_atom": 58, "magnetic_order": "none"}, "notes_on_the_results": {"notes": ["By Löwdin's projections, Ru's d orbitals hold 7.49 electrons, and dxy + dx²−y² − (dxz + dyz)/2 − dz² is +0.01, with z along the axis of Vzz. These counts move charge from anions to cations, so they compare only between sites with like neighbours, and to about 0.03 electron. A positive imbalance makes Vzz more positive, but uneven p orbitals, which aren't counted, often outweigh it.", "The remaining notes are on the crystal's structure and ground state.", "The crystal lies 58 meV per atom above another structure of this formula, one from OQMD in space group Pnma."]}, "run_times": {"this_property": ["r²SCAN+rVV10 single point with electric field gradients, 2 runs (6 atoms): 14 s (1,080 k-points) and 25 s (2,304 k-points) on 16 vCPUs (AMD EPYC).", "r²SCAN+rVV10 single point (6 atoms, 540 k-points): 14 s on 16 vCPUs (AMD EPYC).", "Together these used 14 vCPU-minutes."]}}